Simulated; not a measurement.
{"formula": "AgV2F11", "space_group": "I4/mcm", "property": "Bader charges", "method": {"name": "r²SCAN, with Bader's analysis of the density", "program": "our DFT code", "known_error": "In our tests on over 100 crystals, our DFT code's and VASP's mean charges of an element differed by 0.01 e in the median, and by about 0.3 e at most, in perchlorates, where our DFT code's match a calculation with all the electrons."}, "notes": ["Sites are numbered by element in the order of the structure's list, and are given only where an element's atoms differ by 0.05 e or more.", "A Bader charge is not an oxidation state: in a salt it's usually smaller, and in an alloy it also counts how the atoms share the space.", "Our own script averages the atoms' charges, and gives any maximum of the density on a bond between two like atoms of a non-metal or metalloid to those atoms.", "The remaining notes are on the crystal's structure and ground state.", "r²SCAN puts Cu's and Ag's filled d levels too high, so such a compound's gap is typically 1 to 2 eV too narrow, and can close."], "structure": {"cell": {"a": 8.797, "c": 10.154}, "sites": [["Ag", "4a", 0, 0, 0.25], ["V", "8h", 0.1587, 0.6587, 0], ["F", "4d", 0, 0.5, 0], ["F", "8h", 0.295, 0.795, 0], ["F", "32m", 0.0521, 0.2464, 0.3767]], "relaxed_in": "r²SCAN", "starting_structure": "a calculated one from the Alexandria database"}, "values": {"mean_charges_e": {"Ag": 0.96, "V": 2.62, "F": -0.56}, "charges_of_unlike_sites_e": {"F1": -0.67, "F2": -0.48, "F3": -0.57}, "mean_basin_volumes_Å3": {"Ag": 19.6, "V": 5.8, "F": 14.0}}, "ground_state": {"method": "r²SCAN", "program": "our DFT code", "energy_above_hull_meV_per_atom": 28, "magnetic_order": "none"}, "notes_on_the_results": {"notes": ["The basins leave out 6% of the cell, where the density is under 0.001 electrons per bohr³.", "The remaining notes are on the crystal's structure and ground state.", "The crystal's relaxation began in space group Ibam with 28 atoms in the primitive cell, and ended within 0.03 Å of the higher symmetry of space group I4/mcm."]}, "run_times": {"this_property": ["Our DFT code, r²SCAN single point with Bader charges (28 atoms, 108 k-points): 16 s on 16 vCPUs (AMD EPYC)."]}}